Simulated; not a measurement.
{"formula": "C8H13Cl2N5O4Zn", "space_group": "P-1", "property": "refractive index and optical absorption", "method": {"name": "r²SCAN+rVV10 by independent particles, moved to HSE06's gap, without excitons, local fields, phonons or spin–orbit coupling", "program": "dft", "known_error": "In our tests on three crystals of molecules or rare-gas atoms the refractive index was 6 to 9% too high, partly because their relaxed cells are denser than the measured ones."}, "notes": ["Local fields, which are strong in a molecule or a molecular ion, would lower the index most along its bonds, and can halve the birefringence, though they hardly changed a carbonate's.", "The onsets rest on HSE06's gap, which is too narrow in such crystals, and leave out excitons, which lower a real edge and so take back much of that error, or reverse it. In our two tests, that gap lay 0.3 and 0.4 eV above the measured edge of absorption.", "Coordinates of k are in the reciprocal axes of the conventional cell.", "The remaining notes are on the crystal's structure and ground state.", "In a crystal of molecules, the gap in r²SCAN+rVV10 was typically 35 to 45% narrower than by G₀W₀ in our tests."], "values": {"refractive_index_at_long_wavelengths": 1.72, "electronic_permittivity": 2.95, "refractive_index_at_589_nm": 1.75, "refractive_index_at_589_nm_by_polarisation": {"at 37° from a": 1.57, "at 25° from b": 1.82, "at 46° from c": 1.86}, "birefringence_at_long_wavelengths": 0.259, "birefringence_at_589_nm": 0.292, "abbe_number": 27, "onset_of_direct_absorption_at_1_per_μm_eV": 4.38, "onset_above_band_gap_eV": 0.05, "onset_of_direct_absorption_at_10_per_μm_eV": 4.47, "direct_absorption_at_589_nm_per_μm": 0, "efficiency_of_an_ideal_solar_cell_0.5_μm_thick_by_direct_absorption_percent": 0.0}, "structure": {"cell": {"a": 7.65, "b": 8.447, "c": 10.747, "alpha": 99.43, "beta": 106.05, "gamma": 92.9}, "sites": [["Zn", "2i", 0.1613, 0.2021, 0.2148], ["C", "2i", 0.0018, 0.7948, 0.3495], ["C", "2i", 0.0956, 0.0806, 0.8181], ["C", "2i", 0.1021, 0.9439, 0.3718], ["C", "2i", 0.1628, 0.7289, 0.5373], ["C", "2i", 0.2328, 0.3665, 0.8543], ["C", "2i", 0.2476, 0.9915, 0.4884], ["C", "2i", 0.3293, 0.6277, 0.2175], ["C", "2i", 0.4775, 0.6875, 0.1645], ["O", "2i", 0.2296, 0.3594, 0.3843], ["O", "2i", 0.35, 0.12, 0.5235], ["O", "2i", 0.3776, 0.4139, 0.81], ["O", "2i", 0.3934, 0.6279, 0.3555], ["N", "2i", 0.0232, 0.6859, 0.4279], ["N", "2i", 0.0385, 0.0193, 0.2657], ["N", "2i", 0.1237, 0.2184, 0.7727], ["N", "2i", 0.2056, 0.6299, 0.6226], ["N", "2i", 0.2684, 0.8748, 0.5669], ["H", "2i", 0.129, 0.5214, 0.6045], ["H", "2i", 0.175, 0.0599, 0.9131], ["H", "2i", 0.1433, 0.4631, 0.8508], ["H", "2i", 0.2167, 0.703, 0.1952], ["H", "2i", 0.2783, 0.3417, 0.9545], ["H", "2i", 0.2765, 0.5037, 0.169], ["H", "2i", 0.2842, 0.3005, 0.454], ["H", "2i", 0.3063, 0.4605, 0.3932], ["H", "2i", 0.3138, 0.6586, 0.7043], ["H", "2i", 0.3761, 0.896, 0.6513], ["H", "2i", 0.4233, 0.6846, 0.0583], ["H", "2i", 0.4693, 0.7287, 0.3977], ["H", "2i", 0.4715, 0.1875, 0.7875], ["Cl", "2i", 0.0464, 0.7248, 0.9462], ["Cl", "2i", 0.4187, 0.1389, 0.1634]], "relaxed_in": "r²SCAN+rVV10", "starting_structure": "a measured one from the Crystallography Open Database"}, "ground_state": {"method": "r²SCAN+rVV10", "program": "dft", "energy_above_hull_meV_per_atom": 167, "magnetic_order": "none"}, "notes_on_the_results": {"notes": ["Every transition is moved up by 0.80 eV, which makes the least direct gap 4.34 eV, as in HSE06. That is also its band gap, to within 0.02 eV.", "The transition across r²SCAN+rVV10's least direct gap, at the zone-boundary point k = (0, 0, 0.5), is forbidden or nearly so: its Kane energy 2|p|²/m is under 0.01 eV. The first transition at that point whose mean Kane energy is 1 eV or more lies 0.19 eV higher.", "Some polarisation reaches 1 per μm at 4.36 eV, and at 5.44 eV all of them do, a spread of 1.08 eV. The first polarisation lies at 52° from a and the last at 40° from b, 26° apart. In between, the strongest absorption falls back to 0.00 per μm, at 4.85 eV.", "Up to 11 eV, the mean ε₂, smoothed by 0.1 eV, has 5 peaks, of which the lowest in energy and the most prominent are 2.9 at 4.6 eV, 1.9 at 5.1 eV, 1.7 at 6.7 eV and 1.8 at 7.6 eV.", "The remaining notes are on the crystal's structure and ground state.", "Its volume ends 5% smaller than in the measured structure from which it began. The calculation leaves out thermal and zero-point expansion."]}, "run_times": {"this_property": ["HSE06 single point with band energies (66 atoms, 12 k-points, bands at 6 k-points): 41 s on 32 vCPUs (Intel Xeon).", "r²SCAN+rVV10 single point with independent-particle optics (66 atoms, 32 k-points, 8-point k-mesh for the optics, 279 bands, k·p interpolation between the k-points): 54 s on 16 vCPUs (Intel Xeon).", "r²SCAN+rVV10 single point with independent-particle optics (66 atoms, 32 k-points, 1 k-point for the optics, 100 empty bands): 56 s on 16 vCPUs (Intel Xeon).", "Together these used 51 vCPU-minutes."]}}